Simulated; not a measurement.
{"formula": "Rb3Cu2F6", "space_group": "I4/mmm", "property": "magnetic ground state among collinear orders", "method": {"name": "r²SCAN+U (U = 3 eV on Cu)", "program": "dft", "known_error": "It can choose the wrong order, or give one to a crystal that really has none, and on three antiferromagnets of divalent Cu in our tests, r²SCAN with a U made the strongest coupling 1.3 to 1.9 times the measured one. Its competing phases and elements may have used any of our builds. Put on one zero, their energies agreed within 0.13 meV per atom in nine of ten, but about one magnetic run in fifty ended in another state."}, "notes": ["The moments are spins alone, and a site's is that within a sphere whose radius is about 0.4 of its atom's shortest bond.", "A label such as F2 counts that element's sites, in the structure's order."], "caution": "Some of these results are doubtful; see the notes after them.", "values": {"magnetic_order": "ferromagnetic", "kind_of_order_is_decided_in_this_method": false, "net_moment_μB_per_formula_unit": 1.0, "magnetisation_T": 0.063, "site_moments_μB": {"Cu": 0.42, "F2": 0.05}, "spin_polarisation_at_fermi_level_percent": -100, "whole_band_gap_of_the_insulating_spin_eV": 2.99, "list_of_orders": [{"order": "parallel spins", "energy_meV_per_magnetic_atom": 0}, {"order": "spins opposed in none of the Cu–Cu pairs at 4.04 Å, none at 4.50 Å and all at 7.41 Å", "energy_meV_per_magnetic_atom": 0.0}, {"order": "spins opposed in none of the Cu–Cu pairs at 4.04 Å, all at 4.50 Å and all at 7.41 Å", "energy_meV_per_magnetic_atom": 0.0}, {"order": "spins opposed in none of the Cu–Cu pairs at 4.04 Å, all at 4.50 Å and none at 7.41 Å", "energy_meV_per_magnetic_atom": 0.0}, {"order": "spins opposed in all of the Cu–Cu pairs at 4.04 Å, none at 4.50 Å and half at 7.41 Å", "energy_meV_per_magnetic_atom": 69}]}, "structure": {"cell": {"a": 4.037, "c": 22.687}, "sites": [["Rb", "2a", 0, 0, 0], ["Rb", "4e", 0, 0, 0.1845], ["Cu", "4e", 0, 0, 0.4007], ["F", "4e", 0, 0, 0.3082], ["F", "8g", 0, 0.5, 0.0867]], "relaxed_in": "r²SCAN+U (U = 3 eV on Cu)", "starting_structure": "a calculated one from the Alexandria database"}, "ground_state": {"method": "r²SCAN+U", "program": "dft", "energy_above_hull_meV_per_atom": 94}, "notes_on_the_results": {"notes": ["By their coarse meshes of k-points, the list's energies can be several meV off.", "The polarisation is averaged over about 0.1 eV, and is negative since it favours the minority spin.", "The lowest calculated mixture of competing phases rests on the fitted energy of Cu, with which that metal's compounds are usually off by 0.1 eV for each of its atoms, and seldom by over 0.3. Alloys and other metal-rich compounds of Cu are left out in r²SCAN+U, and one of them might lower the mixture.", "The magnetic order is undecided, since the lowest states are too close to rank with confidence. One of them has opposed spins and no net moment, and the values are for another. The pairs that F bridges at over 140° are Cu–F–Cu at 4.04 Å (164°).", "This is the lowest state found from nine collinear starts. The list's distances and energies, per Cu, are from rougher runs with fewer k-points, on the structure relaxed from parallel spins. The list leaves out further states, from +10.1 up.", "The Cu ions lie on a symmetry axis and, by a rough count from the net moment, may have their d level partly filled, and no run started from a Jahn–Teller distortion that alternates from ion to ion. So r²SCAN+U could have missed a gap that needs such a distortion, or an order of the orbitals or charges.", "The electrons with a U may settle in several states, and this is the lowest that a search found in this cell.", "It is a half-metal, with its gap in the majority spin.", "The crystal comes out as a metal with its U, which suits insulators: a U favours moments, and an order of charges or orbitals that would open a gap can be missed."]}}